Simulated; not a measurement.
{"formula": "Cr3Rh", "space_group": "Pm-3n", "property": "relaxed structure and formation energy", "method": {"name": "r²SCAN", "program": "dft", "known_error": "On magnetic metals in our tests, it missed measured formation enthalpies by 0.08 eV per atom and volumes by 2% on average."}, "notes": ["A learned potential took the relaxation's first steps, and DFT finished it. No distortion of lower symmetry was looked for, except any that an order of spins or orbitals brings, so the crystal may be unstable against one.", "The hull is built from a list of measured and predicted phases of these elements, in the same method. Most of those were relaxed by a learned potential and then loosely by DFT, which in a few left the potential's cell as it was.", "In our tests the cohesive energies of 22 transition metals missed by 0.4 eV per atom on average, and a compound carries its elements' errors in proportion.", "The states at the Fermi level are averaged over about 0.1 eV.", "The formation energy is relative to antiferromagnetic bcc Cr and fcc Rh.", "Our list of phases has no other structure of this formula, so none was compared.", "r²SCAN puts the magnetic metals Cr, Fe and Co too low in energy beside many of their compounds, so one that has been made can seem unstable, most of all where that element is among its competing phases. In our tests, the formation energies of CoSb, Co₂P, Zr₂Co, HfCo₂, FeGe, FeSi and Cr₃Si lay about 0.1 to 0.2 eV per atom above measured ones, but those of Pt's alloys with Cr or Fe (CrPt₃, FePt, FePt₃ and Fe₃Pt) lay about as far below.", "r²SCAN can give a metal moments that are too large, or that the real one lacks, and can choose the wrong order."], "caution": "Some of these results are doubtful; see the notes after them.", "values": {"formation_energy_eV_per_atom": 0.067, "energy_above_hull_meV_per_atom": 142, "cohesive_energy_eV_per_atom": 3.91, "band_gap_eV": 0.0, "states_at_fermi_level_per_eV_per_atom": 1.04, "unenhanced_sommerfeld_coefficient_mJ_per_K2_per_mol_of_atoms": 2.46, "density_g_per_cm3": 8.04, "volume_Å3_per_atom": 13.37, "magnetic_order": "antiferromagnetic", "kind_of_order_is_decided_in_this_method": true, "net_moment_μB_per_formula_unit": 0.0, "dimensions_of_bonding": 3, "is_polar": false, "nearest_neighbours_Å": {"Cr–Cr": 2.37, "Cr–Rh": 2.65}, "neighbours": {"Cr": "10 Cr (2 at 2.37 and 8 at 2.91 Å) and 4 Rh at 2.65 Å", "Rh": "12 Cr at 2.65 Å [icosahedron]"}, "lowest_mixture_of_other_formulas": [{"formula": "CrRh", "space_group": "P4/mmm", "share_of_atoms": 0.5, "formation_energy_eV_per_atom": -0.15, "structure_is_by_analogy": true}, {"formula": "Cr", "share_of_atoms": 0.5}], "energy_above_that_mixture_meV_per_atom": 142}, "measured": ["Measured: Sommerfeld coefficient 8.65 mJ/(K²·mol of atoms) (β A15).", "Measured: band gap 0 eV (A15, a metal, no gap)."], "structure": {"cell": {"a": 4.747}, "sites": [["Cr", "6c", 0.25, 0, 0.5], ["Rh", "2a", 0, 0, 0]], "relaxed_in": "r²SCAN", "before_relaxation": {"source": "a calculated one from the Materials Project", "space_group": "Pm-3n", "cell": {"a": 4.638}, "sites": [["Cr", "6c", 0.25, 0, 0.5], ["Rh", "2a", 0, 0, 0]]}}, "notes_on_the_results": {"notes": ["In its magnetic order, a distortion strains the crystal by up to 1.1%, which is averaged out in the structure that is given."]}, "run_times": {"relaxation_and_ground_state": ["r²SCAN single point, 37 runs (8 atoms): from 5 s (500 k-points, light settings) to 3.8 min (11×11×11 k-mesh, spin-polarised) on 4 vCPUs, summing to 50 min.", "r²SCAN single point, 10 runs (spin-polarised): from 38 s (16 atoms, 432 k-points) to 2.8 min (16 atoms, 250 k-points, light settings) on 16 vCPUs, summing to 14 min.", "r²SCAN single point (16 atoms, 250 k-points, spin-polarised, light settings): 10 s on one H100 GPU.", "r²SCAN relaxation, 10 runs (spin-polarised): from 22 s (8 atoms, 500 k-points, 3 steps) to 3.2 min (8 atoms, 500 k-points, 7 steps) on 16 vCPUs, summing to 19 min.", "r²SCAN single point with band energies (8 atoms, 864 k-points, bands at 213 k-points, spin-polarised): 57 s on 16 vCPUs (AMD EPYC).", "Together these used 12 vCPU-hours and 10 s of an H100."]}}